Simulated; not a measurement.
{"formula": "K2FeO3", "space_group": "C2/c", "property": "Bader charges", "method": {"name": "r²SCAN+U (U = 2.5 eV on Fe), with Bader's analysis of the density", "program": "our DFT code", "known_error": "In our tests on over 100 crystals, our DFT code's and VASP's mean charges of an element differed by 0.01 e in the median, and by about 0.3 e at most, in perchlorates, where our DFT code's match a calculation with all the electrons."}, "notes": ["Sites are numbered by element in the order of the structure's list, and are given only where an element's atoms differ by 0.05 e or more.", "A Bader charge is not an oxidation state: in a salt it's usually smaller, and in an alloy it also counts how the atoms share the space.", "Our own script averages the atoms' charges, and gives any maximum of the density on a bond between two like atoms of a non-metal or metalloid to those atoms.", "The remaining notes are on the crystal's structure and ground state.", "In our tests on oxides, the gap in r²SCAN with a U missed measured ones by 0.5 eV on average, and was about as often too wide as too narrow.", "r²SCAN+U can choose the wrong magnetic order, or give one to a crystal that really has none."], "values": {"mean_charges_e": {"K": 0.84, "Fe": 1.83, "O": -1.17}, "charges_of_unlike_sites_e": {"O1": -1.21, "O2": -1.15}, "mean_basin_volumes_Å3": {"K": 18.4, "Fe": 8.0, "O": 15.6}}, "structure": {"cell": {"a": 9.822, "b": 7.094, "c": 5.26, "beta": 91.3}, "sites": [["K", "8f", 0.1584, 0.1456, 0.2296], ["Fe", "4e", 0, 0.5808, 0.25], ["O", "4e", 0, 0.8331, 0.25], ["O", "8f", 0.1234, 0.4611, 0.4966]], "relaxed_in": "r²SCAN+U (U = 2.5 eV on Fe)", "starting_structure": "a calculated one from the Alexandria database"}, "ground_state": {"method": "r²SCAN+U", "program": "our DFT code", "energy_above_hull_meV_per_atom": 13, "magnetic_order": "antiferromagnetic"}, "run_times": {"this_property": ["Our DFT code, r²SCAN+U single point with Bader charges (12 atoms, 216 k-points, spin-polarised): 34 s on 16 vCPUs (Intel Xeon)."]}}